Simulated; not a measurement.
{"formula": "NiS2", "space_group": "Pa-3", "property": "relaxed structure and ground state", "method": {"name": "revPBE", "program": "dft", "in_general": "The crystal is relaxed with density functional theory in a plane-wave PAW code, using revPBE, a GGA functional, with spin. DFT starts from a learned potential's guess (PET-MAD or PET-OMat) where that lies near the starting structure, and from the starting structure too where the guess goes far. A few collinear magnetic orders are tried wherever a moment survives, and the relaxation keeps the starting symmetry unless such an order lowers it. All this is at 0 K, for perfectly ordered crystals, without zero-point energy, spin–orbit coupling, a Hubbard U or long-range dispersion forces.", "caveats": ["The ground state's runs didn't search the filling of the open d or f shell, so a state of lower energy, perhaps with a gap, may have been missed."]}, "structure": {"cell": {"a": 5.693}, "sites": [["Ni", "4a", 0, 0, 0], ["S", "8c", 0.3937, 0.3937, 0.3937]], "relaxed_in": "revPBE", "starting_structure": "a measured one from the Crystallography Open Database", "before_relaxation": {"space_group": "Pa-3", "cell": {"a": 5.686}, "sites": [["Ni", "4a", 0, 0, 0], ["S", "8c", 0.3948, 0.3948, 0.3948]]}}, "values": {"volume_Å3_per_atom": 15.37, "density_g_per_cm3": 4.42, "formation_energy_eV_per_atom": -0.151, "band_gap_eV": 0.0, "magnetic_order": "antiferromagnetic", "net_spin_moment_μB_per_formula_unit": 0.0, "largest_atomic_spin_moment_μB": 0.79}, "measured": ["Measured at 295 K: a = 5.686 Å (Zeitschrift für Kristallographie 186, 213, 1989; COD 9008392). The relaxed volume is 0.4% larger. In the measured cell, the relaxed fractional coordinates put every atom within 0.02 Å of its measured place."], "notes_on_the_results": {"notes": ["Relaxed NiS₂: space group Pa-3, 12 atoms in the primitive cell, 15.37 Å³ per atom, 4.42 g/cm³", "Neighbours: Ni has 6 S at 2.40 Å [NiS₆ octahedron, angles 86 to 94°]. S has 1 S at 2.10 Å and 3 Ni at 2.40 Å.", "Formation energy: −0.151 eV per atom, from ferromagnetic fcc Ni (space group Fm-3m) and orthorhombic S₈ (space group Fddd).", "Magnetism: antiferromagnetic, with no net moment. Spins are opposed in 2/3 of the Ni–Ni pairs at 4.03 Å and in none at 5.69 Å. The spins form alternating (100) layers, 2.8 Å apart. The moments within atomic spheres, whose radii are about 0.4 of each atom's shortest bond and so grow with it, are Ni ±0.79, S ±0.03 μB. A first search missed these moments, which only some starts reach. DFT often gives such a metal moments that the real one lacks, so these may not be real.", "This is the lowest state found from ten collinear starts. On the structure relaxed from parallel spins, rougher runs with fewer k-points give the states these energies in meV per Ni, by the share of Ni–Ni pairs that are opposed: this order (2/3 at 4.00 Å and none at 5.66 Å), −31; 2/3 at 4.00 Å and 1/3 at 5.66 Å, −21; half at 4.00 Å and none at 5.66 Å (0.6 to 0.8 μB on Ni), −21; half at 4.00 Å and all at 5.66 Å, −7.0; no moments, 0. With each relaxed and with the full k-points, this state lies 34 meV per Ni below the state without moments. The list leaves out further states, from −6.6 up.", "This order strains the crystal by up to 1.2%, which is averaged out in the structure above. Before that averaging, Ni has 6 S (4 at 2.38 and 2 at 2.43 Å).", "Band gap (revPBE): none, so it is a metal. The density of states at the Fermi level, averaged over about 0.1 eV, is 0.47 per eV per atom."]}, "run_times": {"this_calculation": ["revPBE single point, 13 runs (12 atoms): from 6 s (250 k-points, light settings) to 70 s (432 k-points, spin-polarised) on 4 vCPUs (Intel Xeon), summing to 6.7 min.", "revPBE single point, 6 runs (spin-polarised): from 9 s (24 atoms, 5×5×5 k-mesh, light settings) to 40 s (12 atoms, 490 k-points) on 16 vCPUs (Intel Xeon), summing to 2.3 min.", "revPBE relaxation (12 atoms, 250 k-points, 5 steps): 38 s on 4 vCPUs (Intel Xeon).", "revPBE relaxation, 4 runs (12 atoms, spin-polarised): from 16 s (250 k-points, 6 steps) to 3.4 min (250 k-points, 7 steps) on 16 vCPUs, summing to 5.6 min.", "revPBE single point with band energies (12 atoms, 490 k-points, bands at 298 k-points, spin-polarised): 38 s on 16 vCPUs (AMD EPYC).", "Together these used 2.8 vCPU-hours."]}}